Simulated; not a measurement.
{"formula": "Nb2Se3", "space_group": "P2_1/m", "property": "Bader charges", "method": {"name": "r²SCAN, with Bader's analysis of the density", "program": "our DFT code", "known_error": "In our tests on over 100 crystals, our DFT code's and VASP's mean charges of an element differed by 0.01 e in the median, and by about 0.3 e at most, in perchlorates, where our DFT code's match a calculation with all the electrons."}, "notes": ["Sites are numbered by element in the order of the structure's list, and are given only where an element's atoms differ by 0.05 e or more.", "A Bader charge is not an oxidation state: in a salt it's usually smaller, and in an alloy it also counts how the atoms share the space.", "Our own script averages the atoms' charges, and gives any maximum of the density on a bond between two like atoms of a non-metal or metalloid to those atoms.", "Electrons between the atoms, as in an electride, count as an atom's unless the density has a maximum there."], "values": {"mean_charges_e": {"Nb": 1.34, "Se": -0.89}, "charges_of_unlike_sites_e": {"Nb1": 1.4, "Nb2": 1.27, "Se1": -0.87, "Se2": -0.8, "Se3": -1.0}, "mean_basin_volumes_Å3": {"Nb": 14.4, "Se": 24.8}}, "structure": {"cell": {"a": 6.599, "b": 3.472, "c": 9.295, "beta": 104.2}, "sites": [["Nb", "2e", 0.1149, 0.25, 0.1342], ["Nb", "2e", 0.3216, 0.25, 0.5022], ["Se", "2e", 0.5251, 0.25, 0.2981], ["Se", "2e", 0.7303, 0.25, 0.0121], ["Se", "2e", 0.9667, 0.25, 0.6578]], "relaxed_in": "r²SCAN", "starting_structure": "a measured one from the Crystallography Open Database"}, "ground_state": {"method": "r²SCAN", "program": "our DFT code", "energy_above_hull_meV_per_atom": 38, "magnetic_order": "none"}, "run_times": {"this_property": ["Our DFT code, r²SCAN single point with Bader charges (10 atoms, 440 k-points): 13 s on 16 vCPUs (AMD EPYC)."]}}